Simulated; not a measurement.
{"formula": "K2Ca6Si4O15", "space_group": "P2/c", "property": "point defect", "of": {"defect": "Si vacancy", "site": ["Si", "4g", 0.2241, 0.2114, 0.2369]}, "method": {"name": "r²SCAN supercell at one k-point, searched from several starting structures in PBEsol, corrected for its size, and set against HSE06's band edges", "program": "VASP 6.6.1, with our DFT code for the band edges and the permittivity, and pydefect 0.10.1 for the correction", "known_error": "This sort of defect wasn't checked systematically, but donors' levels deeper than 0.1 eV were 0.4 eV from measured ones on average, and anion vacancies' 0.6 eV, and localised holes were up to 0.8 eV too deep; formation energies were 0.5 eV off for Schottky and Frenkel pairs, nearly all in halides, and a like calculation of neutral oxygen vacancies was 0.8 eV off."}, "notes": ["The remaining notes are on the crystal's structure and ground state.", "The gap in r²SCAN is typically 20 to 30% too narrow, by our tests."], "caution": "Some of these results are doubtful; see the notes after them.", "structure": {"cell": {"a": 7.381, "b": 5.544, "c": 17.156, "beta": 90.33}, "sites": [["K", "4g", 0.0265, 0.2474, 0.417], ["Ca", "2e", 0, 0.7034, 0.25], ["Ca", "2f", 0.5, 0.6505, 0.25], ["Ca", "4g", 0.2455, 0.261, 0.5909], ["Ca", "4g", 0.4898, 0.2342, 0.4194], ["Si", "4g", 0.2241, 0.2114, 0.2369], ["Si", "4g", 0.2673, 0.2492, 0.9341], ["O", "2e", 0, 0.2574, 0.25], ["O", "4g", 0.0726, 0.252, 0.8876], ["O", "4g", 0.2464, 0.072, 0.7156], ["O", "4g", 0.2751, 0.0256, 0.9979], ["O", "4g", 0.2732, 0.3903, 0.1646], ["O", "4g", 0.2935, 0.4937, 0.9867], ["O", "4g", 0.3224, 0.3141, 0.3129], ["O", "4g", 0.4473, 0.2075, 0.8806]], "relaxed_in": "r²SCAN", "starting_structure": "a calculated one from the Open Quantum Materials Database"}, "values": {"host_band_gap_eV": 6.66, "stable_charges": [1, 0, -1, -2, -3, -4], "transition_levels": [{"charges": "+1/0", "above_valence_band_eV": 1.78, "below_conduction_band_eV": 4.88}, {"charges": "0/-1", "above_valence_band_eV": 2.86, "below_conduction_band_eV": 3.8}, {"charges": "-1/-2", "above_valence_band_eV": 2.87, "below_conduction_band_eV": 3.79}, {"charges": "-2/-3", "above_valence_band_eV": null, "below_conduction_band_eV": null}, {"charges": "-3/-4", "above_valence_band_eV": 3.73, "below_conduction_band_eV": 2.93, "kind": "hole localised at the defect"}], "formation_energy_with_fermi_level_at_valence_band_top_eV": {"+1": 1.91, "0": 3.69, "-1": 6.55, "-2": 9.42, "-3": 12.57, "-4": 16.3}, "formation_energy_with_fermi_level_in_mid_gap_eV": 2.59, "growth_for_these_energies": {"favours_the_defect": "most", "chemical_potentials_from_elements_at_0_K_eV": {"Si": -8.23}, "in_equilibrium_with": ["O₂ gas at 1000 K and 1 bar", "solid K₆Si₂O₇ from the Materials Project", "solid CaO from the Materials Project"]}, "opposite_growth": {"chemical_potentials_from_elements_at_0_K_eV": {"Si": 0.0}, "in_equilibrium_with": ["elemental Si"], "adds_to_formation_energy_eV": 8.23}, "unpaired_electrons": {"+1": 1, "0": 0, "-1": 1, "-2": 0, "-3": 1, "-4": 0}, "capture_of_a_carrier": {"charge_before": -3, "captures": "electron", "zero_phonon_line_eV": 2.93, "relaxation_energy_eV": 1.27, "mean_phonon_energy_meV": 56, "huang_rhys_factor": 22.7, "classical_barrier_to_nonradiative_capture_eV": 0.55, "emission_peak_if_radiative_eV": 1.66, "emission_width_at_300_K_eV": 0.7}}, "ground_state": {"method": "r²SCAN", "program": "our DFT code", "energy_above_hull_meV_per_atom": 0, "magnetic_order": "none"}, "notes_on_the_results": {"notes": ["Charges from +2 to −4 were calculated, in a supercell of 108 atoms whose images lie 9.2 Å apart. There, at one mean-value k-point, away from Γ, VASP relaxed 60 defect structures with PBEsol, and then, with r²SCAN, the best at each charge that the defect held. A relaxation stops, often at its first step in the second functional, once it is predicted to gain under 4 meV more in the first or 8 meV in the second, and that gain is counted. One that runs out of steps may have up to 50 meV left. The size correction (after Kumagai and Oba) uses a static permittivity of 8.8 to 10.5 by axis. Of two sites it is on the one that is lowest at a charge of −4, by 2.90 eV in PBEsol. Its other charges were started only there, and on another site its levels may differ.", "Aligned by the mean electrostatic potential, HSE06's valence-band top lies 0.80 eV below r²SCAN's, and its conduction-band bottom 0.21 eV above r²SCAN's, whose gap is 5.65 eV with the supercell's settings. Unless it is said below, a deep level stays put while those edges move, so its depth changes by that edge's shift.", "The level (−2/−3) isn't settled, since if the localised hole comes out too deep, it comes out too near the valence band. The crossing (−2/−4) doesn't depend on that, and lies 3.44 eV above the valence-band top. At the level (−3/−4) the hole is localised on a single O (one with 4 Ca and 1 K neighbours). Its energy is taken from the orbital that it empties, in the distorted cell with that orbital filled, since r²SCAN would spread it out, and moves with the valence-band top from r²SCAN to HSE06.", "At a charge of −4, one O atom nearby moves 1.2 Å away from the site, and then has 1 Si at 1.79 Å, 3 Ca at 2.24 to 2.47 Å and 1 K at 2.68 Å. At a charge of −2, one Ca atom nearby moves 1.0 Å towards the site, and then has 5 O at 2.21 to 2.62 Å, while one other Ca atom moves 0.7 Å towards the site, and two O have formed a bond of 1.49 Å. At a charge of −1, with one unpaired electron and 94% of the atoms' spin on three O, one O atom nearby moves 2.5 Å, into the empty site, and then has 4 Ca at 2.20 to 2.46 Å, 1 O at 2.25 Å and 1 K at 2.84 Å, while one other O atom moves 1.8 Å, and two O have formed a bond of 1.40 Å. At a charge of 0, one O atom nearby moves 2.3 Å, into the empty site, and then has 1 O at 1.49 Å, while one other O atom moves 1.3 Å, and 3 atoms have between them formed 2 O–O bonds of 1.43 to 1.49 Å. At a charge of +1, with one unpaired electron and 87% of the atoms' spin on three O, one O atom nearby moves 1.5 Å, into the empty site, and then has 2 O at 1.36 to 1.39 Å. At a charge of −3 the defect has the localised hole. 81% of its orbital is on one O, with 6% on one Ca nearby. The O's 4 bonds to Ca, of 2.12 to 2.32 Å, lengthen by between 0.10 and 0.20 Å, and its bond to K, of 2.72 Å, lengthens by 0.04 Å.", "At a charge of −3 the defect can capture an electron from the conduction-band bottom, which frees 2.93 eV. The atoms then move, by 3.0 amu^½ Å in mass-weighted distance, and give 1.27 eV to phonons, so the emission peaks at 1.66 eV. Of that relaxation, 0.32 eV is the correction for the cell's size, mostly for the ions' polarisation beyond it. The motion and its forces are only those within the cell. By the forces that set off that motion, the phonons' mean energy is 56 meV, and so the Huang–Rhys factor is 23. That makes the band 0.63 eV wide at half its height in the cold, and 0.70 eV at 300 K. The two states' parabolas cross 0.55 eV up, which is the classical barrier to capture without light. Any error in HSE06's gap passes into these energies. Stiff modes rule the phonons' mean energy, so the Huang–Rhys factor is a lower bound. The electron is taken from its band's edge, though by this method it first traps itself in this crystal, by 0.37 eV, which would lower the zero-phonon line by as much. In our tests in GaN, this method's emission peaks were 0.15 to 0.9 eV too low.", "At a charge of +2 and 0 at least one starting structure didn't settle, or rearranged the whole cell, and is left out. At a charge of −2 or above, the vacancy's holes can bond the anions around it in many ways. So further starting structures brought those anions together, or moved one towards the empty site. The most promising new structures, if any, were also relaxed in r²SCAN, and count where it finds them clearly lower. A still lower one isn't ruled out.", "These further numbers aren't settled. A state at a charge of +2 isn't counted, since this method can't put a further, loosely held hole on the same footing as the trapped first one. If it is counted, then by r²SCAN's own states, at +2, +1, 0, −1, −2, −3 and −4, without the trapped one, (+2/+1) lies 0.23 eV above the valence-band top.", "By this method a hole also traps itself in the perfect crystal, by 0.96 eV, so no more than the rest of its depth binds it to the defect.", "These numbers aren't settled, and are only for information. Counted from the valence-band top, the runs put the level (−2/−3) at 3.15 eV.", "O₂ is taken as no richer than at 1000 K and 1 bar, and all else is at 0 K. With the Fermi level less than 2.58 eV below the conduction-band bottom its energy is below zero, so it would form until it had pushed the Fermi level back.", "The size correction reaches 2.5 eV, so the energy at a charge of −4 is less sure. The charges −1 and −3 are stable by 0.29 eV at most, which is within this method's error, so they may not all be stable. At a charge of −1 it has in effect become O on Si's site beside a vacancy of O. No barrier to that change was calculated, so a plain vacancy may persist, with other levels. Only the nearest neighbours are listed, so longer bonds may be left out. HSE06 often makes so wide a gap too narrow, by a few tenths of an eV or, in the widest, by over 2 eV, so levels may lie further from one edge or both than is given, and one just inside the true gap may be missed. The edges' error also passes into the formation energies of charged states, and of those with a shallow or localised carrier."]}, "run_times": {"this_property": ["Our DFT code, r²SCAN single point (54 atoms, 12 k-points): 25 s on 4 vCPUs (AMD EPYC).", "Our DFT code, HSE06 single point with band energies (54 atoms, 8 k-points, bands at 3 k-points): 7.2 min on 16 vCPUs (AMD EPYC).", "Our DFT code, r²SCAN single point with band energies (54 atoms, 24 k-points, bands at 4 k-points): 17 s on 16 vCPUs (AMD EPYC).", "Our DFT code, r²SCAN DFPT Γ-point phonons, permittivity and Born charges with their ground state (54 atoms, 12 k-points, further k-points of its own for the field's response): 3.1 min on 16 vCPUs (AMD EPYC).", "pydefect, finite-size charge corrections, 57 runs: 2 to 8 s each on 4 vCPUs, summing to 2.7 min.", "Its runs, timed or not, include those on the perfect crystal, and any on an element, but not those behind its hull of competing phases."]}}